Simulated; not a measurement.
{"formula": "C14H17NO3S", "space_group": "P2_1", "property": "band gap", "method": {"name": "HSE06, without phonons or spin–orbit coupling, but for the values that name the coupling", "program": "dft", "known_error": "In our tests on crystals of molecules or rare-gas atoms, HSE06's gap was 2 to 4.6 eV narrower than our G₀W₀'s and 3.8 narrower than one measured band gap, though 0.3 above one edge of absorption."}, "notes": ["Coordinates of k are in the reciprocal axes of the conventional cell."], "values": {"band_gap_eV": 5.22, "gap_type": "direct", "valence_top_at": "zone-boundary point k = (0.5, 0, 0)", "conduction_bottom_at": "zone-boundary point k = (0.5, 0, 0)", "least_direct_gap_eV": 5.22, "band_gap_with_spin_orbit_eV": 5.22}, "structure": {"cell": {"a": 5.592, "b": 8.842, "c": 13.007, "beta": 97.5}, "sites": [["C", "2a", 0.0373, 0, 0.227], ["C", "2a", 0.1053, 0.1832, 0.0976], ["C", "2a", 0.1273, 0.66, 0.9538], ["C", "2a", 0.1954, 0.4756, 0.8223], ["C", "2a", 0.1883, 0.1038, 0.1872], ["C", "2a", 0.215, 0.7468, 0.0503], ["C", "2a", 0.2247, 0.0016, 0.8192], ["C", "2a", 0.275, 0.555, 0.9125], ["C", "2a", 0.273, 0.8092, 0.68], ["C", "2a", 0.3226, 0.4583, 0.3721], ["C", "2a", 0.35, 0.9419, 0.7326], ["C", "2a", 0.4013, 0.3252, 0.4214], ["C", "2a", 0.396, 0.75, 0.603], ["C", "2a", 0.4481, 0.5161, 0.2955], ["H", "2a", 0.0379, 0.9633, 0.8124], ["H", "2a", 0.1156, 0.7505, 0.7003], ["H", "2a", 0.1268, 0.334, 0.5132], ["H", "2a", 0.1369, 0.7028, 0.117], ["H", "2a", 0.1611, 0.8654, 0.0425], ["H", "2a", 0.1652, 0.5173, 0.3922], ["H", "2a", 0.2222, 0.2656, 0.0672], ["H", "2a", 0.2262, 0.1249, 0.82], ["H", "2a", 0.2078, 0.1566, 0.4854], ["H", "2a", 0.3136, 0.397, 0.7894], ["H", "2a", 0.3153, 0.9614, 0.8939], ["H", "2a", 0.3693, 0.1218, 0.2261], ["H", "2a", 0.3359, 0.6457, 0.564], ["H", "2a", 0.3824, 0.2692, 0.5726], ["H", "2a", 0.4109, 0.7409, 0.0683], ["H", "2a", 0.3873, 0.6212, 0.258], ["H", "2a", 0.457, 0.5368, 0.9507], ["O", "2a", 0.0166, 0.7545, 0.3343], ["O", "2a", 0.0698, 0.9898, 0.4293], ["O", "2a", 0.4022, 0.8897, 0.3446], ["N", "2a", 0.271, 0.2657, 0.5026], ["S", "2a", 0.1405, 0.8995, 0.3419]], "relaxed_in": "r²SCAN+rVV10", "starting_structure": "a measured one from the Crystallography Open Database"}, "ground_state": {"method": "r²SCAN+rVV10", "program": "dft", "energy_above_hull_meV_per_atom": 142, "band_gap_eV": 4.44, "magnetic_order": "none"}, "notes_on_the_results": {"notes": ["The valence bands are as high at the zone-boundary point k = (0.5, 0, −0.5), to within 0.01 eV.", "Spin–orbit coupling doesn't change the gap in r²SCAN on this structure, and so is taken not to change HSE06's."]}, "run_times": {"this_property": ["HSE06 single point with band energies (72 atoms, 18 k-points, bands at 7 k-points): 60 s on 32 vCPUs (Intel Xeon).", "r²SCAN single point, 2 runs (72 atoms): 6 s (16 k-points) and 25 s (72 k-points) on 16 vCPUs (AMD EPYC).", "r²SCAN single point with band energies, 2 runs (72 atoms, 16 k-points): 26 s (bands at 54 k-points) and 36 s (bands at 21 k-points) on 16 vCPUs.", "r²SCAN+SOC single point with band energies (72 atoms, 16 k-points, with a search for the band edges over many further k-points): 1.8 min on 16 vCPUs (AMD EPYC).", "Together these used 85 vCPU-minutes.", "Of these, the runs added for a study of the band edges with spin–orbit coupling (methods run: r²SCAN, r²SCAN+SOC) used 53 vCPU-minutes.", "A calculation may also rest on runs that weren't added for it."]}}